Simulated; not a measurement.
{"formula": "LaFeSi2", "space_group": "Cmcm", "property": "vacancy", "of": {"defect": "Fe vacancy", "charge": 0}, "method": {"name": "r²SCAN supercell, relaxed in a fixed cell", "program": "dft", "known_error": "In 25 pure metals the vacancy's energy was 0.3 eV from the measured one on average and up to 1.1 eV off; no alloy or metallic compound was checked, and of magnetic compounds only two oxides, whose O vacancies were 0.3 and 0.9 eV too high."}, "notes": ["It is in an antiferromagnetic supercell of 64 atoms that repeats every 10.7 Å.", "In the compound the chemical potential of Fe is at most its element's, and wherever it is lower, the vacancy costs less by as much.", "The remaining notes are on the crystal's structure and ground state.", "r²SCAN puts the magnetic metals Cr, Fe and Co too low in energy beside many of their compounds, so one that has been made can seem unstable, most of all where that element is among its competing phases.", "r²SCAN can give a metal moments that are too large, or that the real one lacks, and can choose the wrong order."], "caution": "The crystal's structure or ground state is in some doubt; see the notes after the results.", "values": {"formation_energy_with_its_atom_put_in_its_element_eV": 1.17, "the_same_with_no_atom_moved_eV": 1.27, "element_as": "ferromagnetic bcc Fe (space group Im-3m)", "change_of_net_moment_muB": 2.3}, "structure": {"cell": {"a": 4.224, "b": 17.22, "c": 4.091}, "sites": [["La", "4c", 0, 0.1051, 0.25], ["Fe", "4c", 0, 0.7498, 0.25], ["Si", "4c", 0, 0.3158, 0.25], ["Si", "4c", 0, 0.4632, 0.25]], "relaxed_in": "r²SCAN", "starting_structure": "a calculated one from the Materials Project"}, "ground_state": {"method": "r²SCAN", "program": "dft", "energy_above_hull_meV_per_atom": 3, "magnetic_order": "antiferromagnetic"}, "notes_on_the_results": {"notes": ["Relaxing moves the nearest atoms: 4 Si by between 0.06 Å inwards and 0.05 Å outwards.", "A learned potential (PET-OMat) gave DFT its first guess, and found no other low minimum by pushing the atoms around this vacancy.", "The remaining notes are on the crystal's structure and ground state.", "In its magnetic order, a distortion strains the crystal by up to 0.8%, which is averaged out in the structure that is given."]}, "run_times": {"this_property": ["The learned potential PET-OMat, relaxations of a supercell with a vacancy (63 atoms, 1 defect position): 38 s on 16 vCPUs (AMD EPYC).", "r²SCAN relaxation in a fixed cell, 2 runs (18 k-points, spin-polarised): 2.5 min (63 atoms, 8 steps) and 2.6 min (64 atoms, 4 steps) on 16 vCPUs (AMD EPYC).", "r²SCAN single point, 4 runs (spin-polarised): from 13 s (16 atoms, 72 k-points) to 9.1 min (63 atoms, 144 k-points) on 16 vCPUs (AMD EPYC), summing to 12 min.", "Together these used 4.8 vCPU-hours.", "Its runs, timed or not, include those on the perfect crystal, but not any shared ones behind its element's energy."]}}